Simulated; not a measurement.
{"formula": "InAlN2", "space_group": "Pna2_1", "property": "large polarons", "method": {"name": "r²SCAN, by Fröhlich's model and Feynman's solution of it, from the band masses, the Born charges and the vibrations at Γ", "program": "dft", "known_error": "In our tests on six simple semiconductors and halides, the electrons' coupling lay within 20% of the value that follows from measurements in five (listed by Devreese, arXiv:cond-mat/0004497) and was half of it in CuCl (whose measured phonon we took from memory), and holes, edges of d or f bands and compounds of Pb, Bi or Po weren't tested."}, "notes": ["Spin–orbit coupling is left out. Where an edge is made of the levels of In, other than s levels, it can change that carrier's mass severalfold, and the other values change with the mass.", "Masses are in electron masses, at the polar phonons' energy from each band edge, and α is the Fröhlich coupling. The model leaves out short-range forces, which can trap a carrier whatever its α.", "The remaining notes are on the crystal's structure and ground state.", "The gap in r²SCAN is typically 20 to 30% too narrow, by our tests."], "values": {"electron_frohlich_coupling": 0.512, "electron_polaron_binding_meV": 43, "electron_polaron_mass_m_e": 0.24, "hole_frohlich_coupling": 1.47, "hole_polaron_binding_meV": 125, "hole_polaron_mass_m_e": 2.9, "mean_longitudinal_polar_phonon_meV": 83}, "structure": {"cell": {"a": 5.714, "b": 6.646, "c": 5.359}, "sites": [["In", "4a", 0.0908, 0.1235, 0], ["Al", "4a", 0.0761, 0.6256, 0.0028], ["N", "4a", 0.0596, 0.6032, 0.3545], ["N", "4a", 0.1042, 0.147, 0.4061]], "relaxed_in": "r²SCAN", "starting_structure": "a calculated one from the Materials Project"}, "ground_state": {"method": "r²SCAN", "program": "dft", "energy_above_hull_meV_per_atom": 14, "magnetic_order": "none"}, "notes_on_the_results": {"notes": ["ε∞ is 5.49 and ε₀ is 10.2, and 1/ε∞ − 1/ε₀, as a mean over directions, is 0.0840. The longitudinal polar modes that screen most lie between 38 and 99 meV.", "Electrons, at Γ: the conductivity mass is 0.22, and α uses ⟨√m⟩² = 0.22. Summed over the polar modes, α is 0.51, and with a mean phonon of 83 meV the length √(ħ/2mω) is 14.4 Å. The polaron is bound by 43.0 meV, and its mass is 0.24.", "Holes, at Γ: the conductivity mass is 2.2, and α uses ⟨√m⟩² = 1.8, over 3 bands. Summed over the polar modes, α is 1.47, and with a mean phonon of 83 meV the length √(ħ/2mω) is 5.0 Å. That is only a few atomic spacings, so the model's values are rough. The polaron is bound by 125 meV, and its mass is 2.9. By direction and band, the masses run from about 0.22 to 3.1 or more, so one mass stands for them only roughly."]}, "run_times": {"this_property": ["r²SCAN DFPT Γ-point phonons, permittivity and Born charges with their ground state (16 atoms, 72 k-points, further k-points of its own for the field's response): 5 s on one H100 GPU.", "r²SCAN single point with band energies, 4 runs (16 atoms, 48 k-points): from 9 s (bands at 6 k-points) to 19 s (bands at 56 k-points) on 4 vCPUs (AMD EPYC), summing to 48 s.", "Together these used 3.2 vCPU-minutes and 5 s of an H100."]}}